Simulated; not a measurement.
{"formula": "Rb2MnO3", "space_group": "Cmcm", "property": "effective masses", "method": {"name": "r²SCAN+U without spin–orbit coupling or phonons, as the bare bands' conductivity masses, averaged over each edge's carriers at 300 K", "program": "The DFT code and BoltzTraP2 26.3.1"}, "notes": ["A carrier's mass is the harmonic mean over directions.", "The distance to the next band is the least at one k-point, among the states within 0.1 eV of the edge.", "The moments are held in their order, which a real crystal may have lost at 300 K. Another order, even of nearly the same energy, can halve or double a heavy mass.", "These masses can depend strongly on the U, and with the same U two codes differed by a quarter in one of our tests. Real carriers in such a crystal may hop as small polarons, which are left out.", "Coordinates of k are in the reciprocal axes of the conventional cell.", "The remaining notes are on the crystal's structure and ground state.", "In our tests on oxides, the gap in r²SCAN with a U missed measured ones by 0.5 eV on average, and was about as often too wide as too narrow.", "r²SCAN+U can choose the wrong magnetic order, or give one to a crystal that really has none."], "caution": "Some of these results are doubtful; see the notes after them.", "values": {"electron_mass_mₑ": 3.9, "electron_masses_by_direction_mₑ": {"along c": 1.5, "along a": 13, "along b": 34}, "electron_density_of_states_mass_mₑ": 6.8, "effective_density_of_conduction_states_at_300_K_per_cm3": 4.5e+20, "conduction_bottom_at": "zone-boundary point k = (1, 0, 0)", "distance_to_the_next_conduction_band_of_its_spin_eV": 1.25, "hole_mass_mₑ": 2.8, "hole_masses_by_direction_mₑ": {"along c": 1.1, "along b": 10, "along a": 19}, "hole_density_of_states_mass_mₑ": 8.1, "effective_density_of_valence_states_at_300_K_per_cm3": 5.8e+20, "valence_top_at": "near k = (0, 0.33, 0)", "distance_to_the_next_valence_band_of_its_spin_eV": 0.19}, "structure": {"cell": {"a": 10.313, "b": 7.196, "c": 5.425}, "sites": [["Rb", "8g", 0.1621, 0.1481, 0.25], ["Mn", "4c", 0, 0.5642, 0.25], ["O", "4c", 0, 0.8085, 0.25], ["O", "8e", 0.3799, 0, 0]], "relaxed_in": "r²SCAN+U (U = 1.7 eV on Mn)", "starting_structure": "a calculated one from the Alexandria database"}, "ground_state": {"method": "r²SCAN+U", "program": "dft", "energy_above_hull_meV_per_atom": 39, "magnetic_order": "antiferromagnetic"}, "notes_on_the_results": {"notes": ["HSE06 puts the conduction bottom near k = (0, 0.74, 0), so the electrons' masses may differ from these.", "The gap of these bands, 1.55 eV, is well under HSE06's, 2.79, but HSE06 can overstate the gaps of such compounds, so either may be the nearer."], "on_the_method": {"known_error": "We have no test on magnets or on bands as narrow as its electrons', whose masses depend strongly on the functional and the U, and whose real carriers often hop as small polarons."}}, "run_times": {"this_property": ["r²SCAN+U single point with band energies, 5 runs (12 atoms, 192 k-points, spin-polarised): from 22 s (bands at 54 k-points) to 81 s (bands at 282 k-points) on 16 vCPUs, summing to 4.3 min.", "r²SCAN+U single point with band energies (12 atoms, 192 k-points, bands at 2 k-points, spin-polarised): 50 s on 4 vCPUs (AMD EPYC).", "BoltzTraP2, band interpolation and Boltzmann transport (12 atoms, 6 bands, 551 irreducible k-points): 6 s on 4 vCPUs (AMD EPYC).", "Together these used 73 vCPU-minutes."]}}